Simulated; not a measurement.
{"step": "cyclo[CH2CHCHCH2CHCHCHCH]* → cyclo[CH2CHCHCHCHCHCHCH]* + H*", "face": "Rh(100)", "about": "Part of a network of reactions for the thermal atomic layer deposition of Rh on itself. The slab was cut from the crystal at rev-vdW-DF2's lattice (a = 3.811 Å), and is 7.6 Å thick, with its lowest 60% of atoms held. In rev-vdW-DF2 its surface energy is 14% above that of the lowest face that was tried, (111). In rev-vdW-DF2's tests of this slab with Cl, CO and an adatom, a finer k-mesh than the energies' moved an energy of adsorption by up to 0.01 eV (0.6%), a wider cell (where the site was the same) by 0.007 eV (0.4%), and more held layers by 0.02 eV (1.1%), where the percentages are of those energies' mean size.", "method": "Plane-wave PAW DFT in our DFT code. rev-vdW-DF2 made the structures and vibrations, from starts that learned potentials proposed, and r²SCAN+rVV10, optB88-vdW and RPBE are single points on those structures. optB88-vdW is close kin to rev-vdW-DF2, so their agreement shows little, and RPBE has no dispersion, so it binds large fragments too weakly. A star marks what is adsorbed. Each fragment is alone in its cell on a clean face, where a film that grows is crowded and rough. Energies are electronic, with no zero-point energy unless they say so. The slab is Rh80, with its lowest 48 atoms held, in a cell of 1.16 nm² by 25 Å, with a dipole correction. Its k-mesh is 2×2 shifted for structures and 3×3 for energies, which are extrapolated from a Gaussian smearing of 0.2 eV. Each energy had a search for lower electronic states. rev-vdW-DF2's also tested for a magnet, and the other methods have spin only where it found one. Wavenumbers are with the slab held still, so by the reduced mass the stretch of a bond to one of its atoms is too low, by up to about half where that atom is much the lighter. Reactants and products are each at their lowest found, and apart, from runs that aren't among those timed here. Free molecules and solids were relaxed in rev-vdW-DF2 too, in cells and meshes of their own, and each method has one cutoff for them and the slab. Atoms count as bonded within 1.22 times the sum of their covalent radii plus 0.1 Å, and hollows of different stacking aren't told apart.", "search": "The learned potential PET-MAD began 18 scans and 40 guesses with the bonds half made, and refined the lowest, which it also tried at 24 other places. Another learned potential climbed from 32 copies of the lowest tops. DFT tried 3 of the lowest paths, and a lower one may exist. Moves between sites and conformers are taken to be faster than the step. One calculator jumped between all these structures, which is the likely cause of any warning on its trajectory's energy.", "known_errors": ["Against 15 barriers of small molecules on Ru, Rh, Ir and NiAl, derived from measurements (three are those of functionals that match molecular beams, one of them RPBE), the mean absolute error was 0.41 eV (46% of the mean size) in rev-vdW-DF2, 0.50 (55%) in r²SCAN+rVV10, 0.35 (39%) in optB88-vdW and 0.16 (18%) in RPBE. On average rev-vdW-DF2 put the 7 from the gas 0.56 eV (77%) too low, the 5 splittings on the surface 0.29 eV (31%) too low and the 3 recombinations 0.28 eV (22%) too high. In rev-vdW-DF2, 29 differences between them of over 0.2 eV (0.87 on average) were 58% off, and 86% had the right sign. So rev-vdW-DF2 missed our pass mark (0.2 eV and 25%, with differences under 50% off and 85% right in sign). RPBE met it. Trends between faces are barely tested. No measured case had a halogen, a precursor or a large ligand, or was on Mo or a silicide.", "A random 162 steps were searched again on PET-MAD alone, about three times as hard and from another seed. In rev-vdW-DF2 its top was over 0.1 eV lower (about 14% of a typical barrier) in 24, and that much higher in 11. Only 10 of the lower ones were converged saddles that lead to the products, and those were at most 0.5 eV lower.", "As a test of the program alone, VASP made r²SCAN+rVV10 single points on the same structures for 1099 steps of smaller fragments without spin. Its barriers differed from our DFT code's by a mean 0.004 eV (0.6% of their mean size), and by at most 0.03."], "outcome": "The top is a saddle that was converged on DFT's forces, with a negative curvature along its mode. DFT relaxations from its two sides gave the structures before and after it. Those could stop at 0.05 eV/Å, so either may be a shelf and no true minimum.", "top_above_the_reactants_eV": {"rev-vdW-DF2": 0.59, "r²SCAN+rVV10": 0.58, "optB88-vdW": 0.62, "RPBE": 0.61, "range": "0.04 eV, 7% of their mean size (0.04 eV without RPBE)"}, "top_above_the_free_molecule_eV": {"rev-vdW-DF2": -3.15, "r²SCAN+rVV10": -3.74, "optB88-vdW": -2.95, "RPBE": -0.95, "range": "2.79 eV, 103% of their mean size (0.79 eV without RPBE)", "signs": "agree"}, "reaction_energy_eV": {"rev-vdW-DF2": -0.48, "r²SCAN+rVV10": -0.57, "optB88-vdW": -0.46, "RPBE": -0.44, "range": "0.13 eV, 27% of their mean size (0.11 eV without RPBE)", "signs": "agree"}, "rates": {"about": "By transition-state theory, at kT/h over the highest in free energy of the top and the two sides, with no tunnelling, diffusion or count of equivalent paths. Where two fragments meet, a constant is per site, and is to be multiplied by both coverages. The adsorbate's atoms vibrate harmonically on a rigid slab, with imaginary modes and those under 50 cm⁻¹ raised to that, which understates the entropy of what is loosely bound.", "°C": [200, 300, 400], "forward": {"rev-vdW-DF2_zero_point_change_to_the_top_eV": -0.08, "rev-vdW-DF2_prefactor_over_the_top_at_300_°C_per_s": "5.5e+12", "log10_rate_constant_per_s": {"rev-vdW-DF2": [7.3, 8.3, 9.0], "r²SCAN+rVV10": [7.3, 8.3, 9.0], "optB88-vdW": [6.9, 8.0, 8.7], "RPBE": [7.1, 8.1, 8.8], "range": [0.4, 0.3, 0.3], "range_without_RPBE": [0.4, 0.3, 0.3]}}, "backward": {"rev-vdW-DF2_zero_point_change_to_the_top_eV": 0.03, "rev-vdW-DF2_prefactor_over_the_top_at_300_°C_per_s": "3.6e+12", "log10_rate_constant_per_s": {"rev-vdW-DF2": [0.9, 2.9, 4.4], "r²SCAN+rVV10": [0.1, 2.2, 3.8], "optB88-vdW": [0.8, 2.9, 4.3], "RPBE": [1.1, 3.1, 4.5], "range": [1.0, 0.9, 0.7], "range_without_RPBE": [0.8, 0.7, 0.6]}}, "from_the_gas": {"about": "Of an ideal gas that is trapped at every collision, and then either leaves or takes this step, on 15 sites a nm².", "collisions_per_site_and_s_at_10_Pa": [7800.0, 7100.0, 6600.0], "log10_chance_per_collision": {"rev-vdW-DF2": [0.0, 0.0, 0.0], "r²SCAN+rVV10": [0.0, 0.0, 0.0], "optB88-vdW": [0.0, 0.0, 0.0], "RPBE": [0.0, 0.0, 0.0], "range": [0.0, 0.0, 0.0], "range_without_RPBE": [0.0, 0.0, 0.0]}}}, "in_rev-vdW-DF2": {"apart": {"cyclo[CH2CHCHCH2CHCHCHCH]*": "C to 1 Rh (×6)", "cyclo[CH2CHCHCHCHCHCHCH]*": "C to 1 Rh (×7)", "H*": "H to 2 Rh"}, "along_the_path": {"before": {"eV_against_the_top_on_the_structures_mesh": -0.56, "parting_C14–H15_Å": 1.1, "bonded": "C to 1 Rh (×6)"}, "top": {"eV_against_the_top_on_the_structures_mesh": 0.0, "parting_C14–H15_Å": 1.22, "bonded": "C to 1 Rh (×6); C to 2 Rh"}, "after": {"eV_against_the_top_on_the_structures_mesh": -0.95, "parting_C14–H15_Å": 2.92, "bonded": "C to 1 Rh (×6); C to 2 Rh; H to 2 Rh"}}, "at_the_top": {"bonds_to_the_slab_Å": {"C1–Rh(s)": [2.19], "C3–Rh(s)": [2.43, 2.49], "C5–Rh(s)": [2.11], "C10–Rh(s)": [2.16], "C12–Rh(s)": [2.14], "C14–Rh(s)": [2.42], "C17–Rh(s)": [2.15]}, "own_bonds_Å": {"C1–C3": 1.44, "C3–C5": 1.44, "C5–C7": 1.52, "C7–C10": 1.51, "C10–C12": 1.42, "C12–C14": 1.49, "C14–H15": 1.22, "C1–C17": 1.45, "C14–C17": 1.5}, "bader_charge_e": -0.19, "bader_charges_e": {"C1": -0.08, "C3": -0.09, "C5": -0.07, "C7": 0.07, "C10": -0.07, "C12": -0.1, "C14": -0.03, "C17": -0.09}, "work_function_eV": {"clean": 5.37, "with_it": 4.25}, "d_band_centre_of_the_bonded_atoms_when_clean_eV": -1.69, "largest_move_of_a_slab_atom_Å": 0.17, "wavenumbers_cm-1": "302i 63 92 123 161 277 289 318 347 368 418 434 515 597 645 661 730 752 765 790 812 822 835 901 930 942 982 1035 1039 1093 1178 1195 1236 1259 1303 1306 1318 1336 1365 1387 1396 1413 1432 1442 1712 2833 2851 2856 2951 2965 2975 2978 2995 3007", "structure_Å": "C1 0.00 0.00 2.18; H2 0.89 -0.54 2.54; C3 -1.16 -0.84 2.11; H4 -0.91 -1.90 2.24; C5 -2.58 -0.57 2.20; H6 -3.13 -1.49 2.45; C7 -3.19 0.63 2.89; H8 -4.25 0.38 3.06; H9 -2.73 0.72 3.90; C10 -3.17 1.99 2.23; H11 -4.12 2.53 2.36; C12 -2.06 2.86 2.08; H13 -2.31 3.94 2.16; C14 -0.60 2.67 2.34; H15 -0.09 3.48 1.59; H16 -0.27 3.20 3.26; C17 0.22 1.43 2.18; H18 1.24 1.64 2.54; Rh(s) 0.16 -0.59 0.08; Rh(s) -2.59 -0.58 0.09; Rh(s) -2.59 2.10 0.16; Rh(s) 0.23 2.10 0.14"}}, "notes": ["No barrier was sought between the gas and its adsorbed state."], "run_times": ["a search for a fragment's poses with the learned potential PET-MAD (98 atoms): 629 s on 16 vCPUs (Intel Xeon).", "a search for a step's saddles with the learned potential PET-MAD (98 atoms): 2,078 s on 16 vCPUs (Intel Xeon).", "rev-vdW-DF2 search for a saddle and its ends in our DFT code, with the learned potential PET-MAD choosing the steps (98 atoms): 1,716 s on 16 vCPUs (AMD EPYC).", "rev-vdW-DF2 relaxation of a slab in our DFT code (80 atoms): 67 s on 16 vCPUs (Intel Xeon).", "rev-vdW-DF2 single point on a slab in our DFT code, with a search for lower electronic states, 3 runs (80 to 98 atoms): 36 to 509 s each on 16 vCPUs (AMD EPYC).", "r²SCAN+rVV10 single point on a slab in our DFT code, with a search for lower electronic states, 2 runs (80 to 98 atoms): 157 to 221 s each on 16 vCPUs (AMD EPYC).", "optB88-vdW single point on a slab in our DFT code, with a search for lower electronic states, 2 runs (80 to 98 atoms): 129 to 130 s each on 16 vCPUs (Intel Xeon).", "RPBE single point on a slab in our DFT code, with a search for lower electronic states, 2 runs (80 to 98 atoms): 82 to 153 s each on 16 vCPUs (AMD EPYC, Intel Xeon).", "searches for saddles and their ends with a learned potential, and not DFT (98 atoms): 26 s on one shared H100.", "rev-vdW-DF2 force constants of an adsorbate by finite differences in our DFT code, 3 runs (98 atoms): 839 to 1,652 s each on 16 vCPUs (AMD EPYC, Intel Xeon)."]}